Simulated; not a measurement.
{"formula": "La3Mg7Sn4", "space_group": "C2/m", "property": "plasma frequency and Fermi velocity", "method": {"name": "r²SCAN", "program": "The DFT code and BoltzTraP2 26.3.1", "known_error": "In our tests on 28 metals, its plasma frequencies missed the measured ones by 13% in the median and were mostly too high, most of all in the magnets Fe and FeSn, at 1.7 and 2.6 times the measured."}, "notes": ["BoltzTraP2 interpolated the bands from 3345 irreducible k-points. The sums over the Fermi surface are at 300 K, without spin–orbit coupling. The plasma frequency is Drude's, unscreened. All electrons are taken to have one mean free path λ, which isn't calculated. Correlations that make electrons heavier are left out."], "structure": {"cell": {"a": 17.538, "b": 4.681, "c": 10.891, "beta": 124.69}, "sites": [["La", "2a", 0, 0, 0], ["La", "4i", 0.3092, 0, 0.3056], ["Mg", "2c", 0, 0, 0.5], ["Mg", "4i", 0.1552, 0, 0.4317], ["Mg", "4i", 0.3201, 0, 0.9775], ["Mg", "4i", 0.4919, 0, 0.6899], ["Sn", "4i", 0.1191, 0, 0.8398], ["Sn", "4i", 0.3462, 0, 0.7357]], "relaxed_in": "r²SCAN", "starting_structure": "a calculated one from the Alexandria database"}, "values": {"plasma_frequency_eV": 1.86, "rms_fermi_velocity_1e5_m_per_s": 3.5, "resistivity_times_mean_free_path_1e-16_ohm_m2": 54.0, "lowest_plasma_frequency_eV": 1.66, "highest_plasma_frequency_eV": 2.16, "resistivity_times_mean_free_path_along_best_axis_1e-16_ohm_m2": 41.5, "resistivity_times_mean_free_path_along_worst_axis_1e-16_ohm_m2": 65.2}, "ground_state": {"method": "r²SCAN", "program": "dft", "energy_above_hull_meV_per_atom": 12, "magnetic_order": "none"}, "notes_on_the_results": {"notes": ["The plasma frequency is 2.16 eV along b, 1.70 at 15° from c and 1.66 at 15° from the normal to the bc plane, with a root mean square of 1.86. On their own k-mesh, these sums have 0.28 states per eV and atom at the Fermi level.", "The resistivity times λ is 41.5 × 10⁻¹⁶ Ω m² along b, 62.1 at 7° from c and 65.2 at 7° from the normal to the bc plane, with a harmonic mean of 54.0."]}, "run_times": {"this_property": ["r²SCAN single point with band energies, 10 runs (14 atoms, 135 k-points): from 20 s (bands at 69 k-points) to 97 s (bands at 1,673 k-points) on 16 vCPUs (AMD EPYC), summing to 8.3 min.", "BoltzTraP2, band interpolation and Boltzmann transport, 4 runs (14 atoms, 7 bands): from 2 s (69 irreducible k-points) to 6 s (1,139 irreducible k-points) on 4 vCPUs (Intel Xeon), summing to 13 s.", "BoltzTraP2, band interpolation and Boltzmann transport (14 atoms, 7 bands, 3,345 irreducible k-points): 68 s on 32 vCPUs (AMD EPYC).", "Together these used 2.8 vCPU-hours."]}}